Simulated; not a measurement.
{"formula": "Cs2WCl2F4", "space_group": "C2/m", "property": "refractive index and optical absorption", "method": {"name": "r²SCAN+U+rVV10 by independent particles, moved to HSE06's gap, without excitons, local fields, phonons or spin–orbit coupling", "program": "dft", "known_error": "We have no test on magnets, and in our tests on 54 other crystals with direct gaps over 1.2 eV, it missed the refractive index measured below the gap by 3% on average."}, "notes": ["In a magnet one shift for all transitions is crude, and those within an ion's own shell, which colour many such crystals, are missing. If p, d or f levels of W form a band edge, spin–orbit coupling mixes them, which can brighten a weak or forbidden transition, though not one that parity forbids, and can shrink the spread between polarisations.", "Spin–orbit coupling, which is left out, may change the gap and this spectrum.", "The onsets share the error of HSE06's gap. In our one test on a magnet of a 4d or 5d metal HSE06's gap was about 2 eV wider than the measured one, and in 44 magnetic insulators of 3d metals it missed by 0.7 eV on average.", "The remaining notes are on the crystal's structure and ground state.", "The magnetic orders were compared without spin–orbit coupling, which is strong on W, and can change which is lowest.", "r²SCAN+U+rVV10 can choose the wrong magnetic order, or give one to a crystal that really has none."], "caution": "The crystal's structure or ground state is in some doubt; see the notes after the results.", "structure": {"cell": {"a": 11.971, "b": 6.62, "c": 5.246, "beta": 93.43}, "sites": [["Cs", "4i", 0.3573, 0, 0.3115], ["W", "2a", 0, 0, 0], ["Cl", "4i", 0.1758, 0, 0.788], ["F", "8j", 0.061, 0.2139, 0.2245]], "relaxed_in": "r²SCAN+U+rVV10 (U = 3 eV on W)", "starting_structure": "a calculated one from the Alexandria database"}, "values": {"refractive_index_at_long_wavelengths": 1.69, "electronic_permittivity": 2.86, "refractive_index_at_589_nm": 1.72, "refractive_index_at_589_nm_by_polarisation": {"at 30° from c": 1.67, "along b": 1.69, "at 27° from a": 1.79}, "birefringence_at_long_wavelengths": 0.115, "birefringence_at_589_nm": 0.126, "abbe_number": null, "onset_of_direct_absorption_at_1_per_μm_eV": 3.92, "onset_above_band_gap_eV": 1.41, "onset_of_direct_absorption_at_10_per_μm_eV": 5.97, "direct_absorption_at_589_nm_per_μm": 0, "efficiency_of_an_ideal_solar_cell_0.5_μm_thick_by_direct_absorption_percent": 0.9}, "ground_state": {"method": "r²SCAN+U+rVV10", "program": "dft", "energy_above_hull_meV_per_atom": 4, "magnetic_order": "antiferromagnetic"}, "notes_on_the_results": {"notes": ["Every transition is moved down by 0.18 eV, which makes the least direct gap 2.52 eV, as in HSE06. That is also its band gap, to within 0.02 eV.", "The transition across r²SCAN+U+rVV10's least direct gap is forbidden or nearly so: its Kane energy 2|p|²/m is under 0.01 eV. No transition at that point up to 3.0 eV higher has a mean Kane energy of 1 eV.", "Direct absorption that is under 1 per μm, but can still matter in a thick piece, begins at the least direct gap of 2.52 eV.", "Some polarisation reaches 1 per μm at 2.62 eV, and each has done so by 3.95 eV. But they don't all reach it at once until 5.90 eV.", "Up to 10 eV, the mean ε₂, smoothed by 0.1 eV, has 5 peaks, of which the lowest in energy and the most prominent are 1.4 at 6.2 eV, 1.9 at 6.6 eV, 4.6 at 7.2 eV and 4.4 at 7.7 eV.", "The mean index rises by 0.0230 from 656 to 486 nm, for an Abbe number of 31.2, which doesn't count, since the crystal absorbs at or near those wavelengths.", "Sunlight (AM1.5G) offers 6.0 mA/cm² above the band gap of 2.51 eV, of which a film 500 nm thick on a mirror, with no reflection at its front, absorbs 0.4. With only the radiative loss of a perfect absorber with that gap, a film's efficiency would be 0.9%.", "The remaining notes are on the crystal's structure and ground state.", "The gap in r²SCAN+U+rVV10 may be too narrow, but a U on Mo or W can also open a gap in a crystal that is really a metal."]}, "run_times": {"this_property": ["HSE06 single point with band energies, 2 runs (18 atoms, 16 k-points, bands at 4 k-points, spin-polarised): 26 to 28 s each on 16 vCPUs (AMD EPYC).", "PBEsol+U single point, 2 runs (18 atoms, 8 k-points, spin-polarised): 10 s each on 4 vCPUs (Intel Xeon).", "PBEsol+U search for the lowest filling of the orbitals (18 atoms, 8 k-points, spin-polarised, light settings): 72 s on 4 vCPUs (Intel Xeon).", "r²SCAN+U+rVV10 single point with independent-particle optics (18 atoms, 96 k-points, 161 bands, k·p interpolation between the k-points, spin-polarised): 51 s on 16 vCPUs (AMD EPYC).", "r²SCAN+U+rVV10 single point with independent-particle optics (18 atoms, 96 k-points, 1 k-point for the optics, 45 empty bands, spin-polarised): 35 s on 16 vCPUs (Intel Xeon).", "Together these used 43 vCPU-minutes."]}}